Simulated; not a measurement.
{"formula": "Rb2ScNpTe4", "space_group": "P2/m", "property": "magnetic ground state among collinear orders", "method": {"name": "r²SCAN+rVV10", "program": "dft", "known_error": "On compounds of Ce, Yb and the actinides in our tests, it told rightly whether a magnet has a net moment or is an antiferromagnet in 29 of 41, and gave moments to 30 of 43 that have no magnetic order."}, "notes": ["The moments are spins alone, and a site's is that within a sphere whose radius is about 0.4 of its atom's shortest bond.", "A label such as Te2 counts that element's sites, in the structure's order.", "The values with spin–orbit coupling rest on a further run, with no atom moved and the spins started along c. All the others leave it out. A small change in an actinide's spin doesn't show that the coupling matters little.", "A partly filled 5f shell has several states in r²SCAN, and a calculation can end in one that is up to 0.1 eV per atom above the lowest, with another gap and another ranking of the magnetic orders.", "The moments on neptunium are the spins alone, without the orbital moment, which opposes the spin and is usually as large or larger. The real moments on neptunium, and their order, may be quite different, or they may vanish.", "This is the lowest state found from eight collinear starts.", "With moments on an open 5f shell, the gap in r²SCAN+rVV10 was typically one to two thirds of HSE06's in our tests, both without spin–orbit coupling, which may narrow them.", "With spin–orbit coupling a gap in r²SCAN+rVV10 is usually too narrow, so it needn't be nearer the real one than the gap without."], "structure": {"cell": {"a": 7.727, "b": 4.456, "c": 8.809, "beta": 106.99}, "sites": [["Rb", "1a", 0, 0, 0], ["Rb", "1e", 0.5, 0.5, 0], ["Sc", "1f", 0, 0.5, 0.5], ["Np", "1g", 0.5, 0, 0.5], ["Te", "2m", 0.2168, 0, 0.6951], ["Te", "2n", 0.2501, 0.5, 0.2979]], "relaxed_in": "r²SCAN+rVV10", "starting_structure": "a calculated one from the Alexandria database"}, "values": {"magnetic_order": "antiferromagnetic", "kind_of_order_is_decided_in_this_method": null, "net_moment_μB_per_formula_unit": 0.0, "site_moments_μB": {"Np": [3.82, -3.82], "Te2": [0.03, -0.03]}, "with_spin_orbit": {"sizes_of_spin_moments_μB": {"Np": 3.68}}, "without_it_on_the_same_k_points": {"sizes_of_spin_moments_μB": {"Np": 3.82}}, "list_of_orders": null}, "ground_state": {"method": "r²SCAN+rVV10", "program": "dft", "energy_above_hull_meV_per_atom": 18}, "notes_on_the_results": {"notes": ["Spins are parallel out to 4.46 Å, and opposed in all of the Np–Np pairs at 7.73 Å and in all at 8.81 Å. The spins form alternating (1 0 −1) layers, 6.6 Å apart.", "The runs that ranked the magnetic orders may have filled the f orbitals differently, so their differences in energy aren't given. Another order may be as low or lower, so the one that is given isn't established.", "A run with spin–orbit coupling can settle in several states, so it was started both afresh and from the saved density of a run without the coupling. The start from the density gives the values with the coupling, since it ended 172 meV per Np atom below the fresh start, which had a gap of 0.21 eV. These starts can't rule out a still lower state. Each run that read the density was on the DFT code, and its time includes a repeat of the run that saved it."]}}